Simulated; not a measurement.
{"subject": "Diffusion of one Au adatom at a close-packed step of Fe(110)", "series": ["Adatoms at a close-packed step of Fe(110), in which the adatom changes", "Au adatoms at a close-packed step of metals' bcc (110) faces, in which the substrate's metal changes"], "substrate": "The cell has Fe₈₀ and one adatom, in 9.91 × 10.70 Å at 90°, and is 24.0 Å high. It was cut from the bcc crystal (a = 2.861 Å in RPBE), with close-packed rows along x, and its lowest 40 atoms are held. The slab is the vicinal (5 4 1) face, whose straight steps have no kinks and lie only four or five rows apart. In RPBE the slab's moments of over 0.3 μB are all parallel. The clean slab was relaxed in each semilocal method, also from one random shake, which found nothing lower by over 0.02 eV. No other reconstruction was tried, whatever the real face does.", "method": {"RPBE": "Plane-wave PAW in the DFT code, with a cutoff of 420 eV (the middle of a smooth one), 3 × 3 k-points centred on Γ, Gaussian smearing of 0.15 eV extrapolated to zero, and a dipole correction. Spin is collinear, with a free moment. Each site and saddle is converged to 0.03 eV/Å on DFT's own forces, and each saddle's DFT curvature along its path is negative or nearly zero, unless a doubt says otherwise. Forces had an SCF tolerance of 1e-6 eV an atom, which is looser than the default. Each energy had the default, and the program's search for lower electronic states. In a magnetic slab that search keeps the order of the slab's moments.", "r²SCAN+rVV10": "Converged in the same way at its own lattice constant (-0.2%), with a cutoff of 510 eV. Its points began at RPBE's, and it had no search of its own for other sites or paths.", "search": "The learned potential PET-OMat-S v1.0.0, corrected to this case's 36 RPBE points, proposed the structures. From 20 unlike places it found 4 sites and traced 5 paths between sites, and 2 exchanges with one surface atom, of which DFT followed the lowest if it came within about 0.6 eV of the hops. Every energy here is DFT's, but which sites a saddle joins, and the stability of each point in other directions, rest on that corrected potential.", "left_out": "The energies have no zero-point or thermal part, and no spin–orbit coupling. The cell is neutral, and the surface has no defects but those named."}, "known_errors": ["Against 5 measured barriers along steps, r²SCAN+rVV10's median error is 35% (0.27 eV), and against 10 measured Ehrlich–Schwoebel barriers it is 0.15 eV (120% of their mean size), with 0.68 eV the worst. PBEsol's are 39% and 136%, and RPBE's 30% and 98%. Always guessing the median measured value would err by 18% and 0.05 eV (44%), so both miss our marks. It was noticed afterwards that one measured descent probably counts from a trap at the step's brink. Counted so, r²SCAN+rVV10's median error falls to 0.10 eV (85%), which still misses. Real steps have kinks, at which descent can be easier. On flat faces, mostly of metals, r²SCAN+rVV10's barriers have a median error of 26% against 87 measurements, which misses our mark of 20%.", "Against 26 measured adsorption energies of metal atoms, nearly all on metals, r²SCAN+rVV10's median error is 26% (0.53 eV; always guessing the measured median gives 15%), and it binds too strongly in 21. That misses our mark of 10%.", "A harder search from other starts, begun on another potential, was made for 7 random cases of this sort (1 slower one had not ended, and may do worse). It changed none of 27 barriers by over 0.03 eV, and 1 more had a value in only one of the searches. Rearranged structures are only met by chance, and it met one over 0.1 eV below the usual search's lowest in none of those cases.", "In 4 random cases at steps, one more layer with a finer k-mesh and more vacuum changed barriers by a mean of 0.02 eV (4% of their mean size) and at most 0.05 eV, and adsorption energies by a mean of 0.01 eV (1% or less of their mean size) and at most 0.01 eV. It changed one case's Ehrlich–Schwoebel barriers by more, from +0.09 to -0.06 eV by a hop, and from -0.07 to -0.16 by exchange. Wider terraces weren't tried. "], "meanings": "An adsorption energy is from the clean slab and the free atom, and is negative where the atom binds. The terrace's hop runs along the step, between the first and second rows behind the edge's own. A barrier for descending counts from the lowest site at the brink, or from the terrace's if the brink has none. An Ehrlich–Schwoebel barrier is the descent's saddle less that of the terrace's hop. In an exchange the adatom takes the place of an atom of the edge, and pushes it out to the step's foot. Exchange on the terrace and along the foot isn't covered, though on some (100) faces it is the terrace's easier move.", "energies_eV": {"barrier for hopping on the terrace": {"RPBE": 0.239, "r²SCAN+rVV10": 0.311}, "barrier for hopping along the step's foot": {"RPBE": 0.235, "r²SCAN+rVV10": 0.305}, "barrier for descending by a hop": {"RPBE": 0.478, "r²SCAN+rVV10": 0.751}, "Ehrlich–Schwoebel barrier, by a hop": {"RPBE": 0.324, "r²SCAN+rVV10": 0.565}, "barrier for descending by exchange": {"RPBE": 0.382, "r²SCAN+rVV10": 0.366}, "Ehrlich–Schwoebel barrier, by exchange": {"RPBE": 0.228, "r²SCAN+rVV10": 0.18}, "energy at the step's foot, from the terrace": {"RPBE": -0.187, "r²SCAN+rVV10": -0.295}, "adsorption energy at the step's foot": {"RPBE": -3.289, "r²SCAN+rVV10": -4.507}}, "rates_per_second": {"about": "At 25, 100, 250 and 400 °C, for crossing one copy of that saddle from the site that its barrier counts from, by transition-state theory with no tunnelling or recrossing. Every method takes RPBE's prefactors, which treat the adatom alone, on a held slab, as a quantum harmonic oscillator. The prefactors haven't been checked against measurements, and an error of 0.1 eV in a barrier changes a rate 49-fold at 25 °C and 5.6-fold at 400 °C.", "hopping on the terrace": {"prefactor": "1.0e12, 1.0e12, 1.0e12, 1.0e12 (from vibrations of 0.9, 1.9 and 3.2 THz at the site, and 1.7 and 3.2 THz across the saddle)", "RPBE": "9.1e7, 5.9e8, 5.0e9, 1.6e10", "r²SCAN+rVV10": "5.5e6, 6.3e7, 1.0e9, 4.7e9"}, "hopping along the step's foot": {"prefactor": "1.1e12, 1.1e12, 1.1e12, 1.1e12 (from vibrations of 1.2, 2.2 and 2.8 THz at the site, and 2.5 and 2.8 THz across the saddle)", "RPBE": "1.2e8, 7.3e8, 5.9e9, 1.9e10", "r²SCAN+rVV10": "7.6e6, 8.3e7, 1.3e9, 5.7e9"}, "descending by a hop": {"prefactor": "1.0e12, 1.0e12, 1.0e12, 1.0e12 (from vibrations of 0.9, 1.8 and 3.1 THz at the site, and 1.5 and 3.2 THz across the saddle)", "RPBE": "8.5e3, 3.6e5, 2.5e7, 2.7e8", "r²SCAN+rVV10": "2.1e-1, 7.4e1, 6.0e4, 2.4e6"}, "descending by exchange": {"prefactor": "1.0e12, 1.0e12, 1.0e12, 1.0e12 (assumed to be that for hopping on the terrace, so these rates may be tenfold off or more)", "RPBE": "3.5e5, 6.9e6, 2.1e8, 1.4e9", "r²SCAN+rVV10": "6.5e5, 1.1e7, 3.0e8, 1.8e9"}}, "sites_and_saddles_in_RPBE": {"terrace site": {"nearest_neighbours_A": "2 Fe at 2.56, 1 Fe at 2.80, 1 Fe at 2.82", "distance_beyond_the_edge's_row_A": -3.5, "height_over_the_edge's_row_A": 2.09, "most_displaced_atom_of_the_slab": "Fe, by 0.11 Å", "adatom's_Bader_charge_e": -0.48, "adatom's_Hirshfeld_moment_muB_along_the_top_layer's": 0.24, "change_in_the_work_function_eV": -0.09, "atoms_around_the_adatom_A": "Au 0.00 0.00 0.00; Fe 0.89 0.84 -2.25; Fe -0.87 -1.65 -1.76; Fe -1.63 0.74 -2.16; Fe 1.64 -1.53 -1.72; Fe 0.00 3.10 -2.61; Fe -0.01 -0.75 -3.98; Fe -3.32 -1.57 -1.76; Fe 3.33 0.77 -2.21; Fe 0.10 -3.88 -1.39"}, "saddle on the terrace": {"energy_over_the_terrace_site_eV": 0.239, "nearest_neighbours_A": "2 Fe at 2.53", "distance_beyond_the_edge's_row_A": -3.49, "height_over_the_edge's_row_A": 2.18, "most_displaced_atom_of_the_slab": "Fe, by 0.09 Å", "adatom's_Bader_charge_e": -0.46, "adatom's_Hirshfeld_moment_muB_along_the_top_layer's": 0.2, "change_in_the_work_function_eV": -0.07, "adatom's_rough_share_of_the_motion_along_the_path": 0.95, "atoms_around_the_adatom_A": "Au 0.00 0.00 0.00; Fe -0.43 0.79 -2.36; Fe 0.45 -1.64 -1.88; Fe -2.03 -1.56 -1.77; Fe 2.05 0.76 -2.22; Fe -2.90 0.76 -2.29; Fe 2.92 -1.57 -1.84"}, "site at the brink": {"energy_over_the_terrace_site_eV": 0.084, "nearest_neighbours_A": "2 Fe at 2.58, 1 Fe at 2.80, 1 Fe at 2.84", "distance_beyond_the_edge's_row_A": -1.07, "height_over_the_edge's_row_A": 2.08, "most_displaced_atom_of_the_slab": "Fe, by 0.15 Å", "adatom's_Bader_charge_e": -0.49, "adatom's_Hirshfeld_moment_muB_along_the_top_layer's": 0.22, "change_in_the_work_function_eV": -0.01, "atoms_around_the_adatom_A": "Au 0.00 0.00 0.00; Fe 0.82 0.93 -2.26; Fe -0.83 -1.58 -1.86; Fe 1.67 -1.36 -1.79; Fe -1.67 0.82 -2.15; Fe -3.28 -1.46 -1.84; Fe 3.28 0.86 -2.21; Fe -0.06 -0.66 -4.00; Fe -0.06 3.18 -2.66"}, "saddle of the descent by a hop": {"energy_over_the_terrace_site_eV": 0.563, "nearest_neighbours_A": "2 Fe at 2.54", "distance_beyond_the_edge's_row_A": 1.44, "height_over_the_edge's_row_A": 1.71, "most_displaced_atom_of_the_slab": "Fe, by 0.03 Å", "adatom's_Bader_charge_e": -0.44, "adatom's_Hirshfeld_moment_muB_along_the_top_layer's": 0.17, "change_in_the_work_function_eV": 0.16, "adatom's_rough_share_of_the_motion_along_the_path": 0.99, "atoms_around_the_adatom_A": "Au 0.00 0.00 0.00; Fe 1.24 1.09 -1.93; Fe -1.26 1.09 -1.93; Fe 0.23 -0.44 -3.63; Fe 0.31 3.38 -2.33; Fe -2.25 -0.44 -3.64; Fe 3.70 1.08 -1.95; Fe 1.12 -2.72 -3.17; Fe -3.72 1.09 -1.94"}, "saddle of the descent by exchange": {"energy_over_the_terrace_site_eV": 0.467, "nearest_neighbours_A": "1 Fe at 2.59, 1 Fe at 2.64, 1 Fe at 2.67, 1 Fe at 2.80", "distance_beyond_the_edge's_row_A": -0.74, "height_over_the_edge's_row_A": 1.75, "most_displaced_atom_of_the_slab": "Fe, by 1.13 Å, with its neighbours 1 Fe at 2.30, 1 Fe at 2.39, 1 Au at 2.59, 1 Fe at 2.61, 1 Fe at 2.67 Å", "adatom's_Bader_charge_e": -0.57, "adatom's_Hirshfeld_moment_muB_along_the_top_layer's": 0.22, "change_in_the_work_function_eV": 0.03, "adatom's_rough_share_of_the_motion_along_the_path": 0.25, "atoms_around_the_adatom_A": "Au 0.00 0.00 0.00; Fe -0.21 -2.16 -1.41; Fe -1.25 1.24 -1.97; Fe 1.27 1.32 -1.95; Fe 2.12 -0.99 -1.55; Fe -2.62 -1.03 -1.57; Fe 0.35 -0.31 -3.66"}, "site at the step's foot": {"energy_over_the_terrace_site_eV": -0.187, "nearest_neighbours_A": "1 Fe at 2.62, 1 Fe at 2.65, 1 Fe at 2.67, 1 Fe at 2.76, 1 Fe at 2.85, 1 Fe at 3.09", "distance_beyond_the_edge's_row_A": 2.43, "height_over_the_edge's_row_A": 0.2, "most_displaced_atom_of_the_slab": "Fe, by 0.09 Å", "adatom's_Bader_charge_e": -0.54, "adatom's_Hirshfeld_moment_muB_along_the_top_layer's": 0.23, "change_in_the_work_function_eV": 0.03, "atoms_around_the_adatom_A": "Au 0.00 0.00 0.00; Fe 0.60 0.84 -2.40; Fe -1.07 -1.52 -1.89; Fe -0.94 2.42 -0.62; Fe 1.43 -1.46 -1.86; Fe 1.54 2.31 -0.64; Fe -1.91 0.81 -2.29; Fe 3.06 0.82 -2.35; Fe -0.21 -3.78 -1.46; Fe -0.23 -0.70 -4.13; Fe -3.41 2.36 -0.64"}, "saddle along the step's foot": {"energy_over_the_terrace_site_eV": 0.048, "nearest_neighbours_A": "1 Fe at 2.56, 1 Fe at 2.58, 1 Fe at 2.67, 1 Fe at 3.06", "distance_beyond_the_edge's_row_A": 2.44, "height_over_the_edge's_row_A": 0.29, "most_displaced_atom_of_the_slab": "Fe, by 0.12 Å", "adatom's_Bader_charge_e": -0.5, "adatom's_Hirshfeld_moment_muB_along_the_top_layer's": 0.21, "change_in_the_work_function_eV": 0.03, "adatom's_rough_share_of_the_motion_along_the_path": 0.95, "atoms_around_the_adatom_A": "Au 0.00 0.00 0.00; Fe 0.12 -1.53 -2.04; Fe 0.25 2.46 -0.73; Fe -0.76 0.82 -2.43; Fe 1.73 0.81 -2.39; Fe -2.21 2.30 -0.71; Fe -2.35 -1.46 -1.92; Fe 2.59 -1.47 -1.93; Fe 2.72 2.34 -0.71; Fe -3.24 0.81 -2.43; Fe 0.96 -3.78 -1.56"}}, "clean_surface": {"work_function_eV": {"RPBE": 4.31, "r²SCAN+rVV10": 4.61}, "largest_Hirshfeld_moment_of_an_atom_muB": {"RPBE": 3.01, "r²SCAN+rVV10": 3.13}}, "free_atom": {"moment_muB": {"RPBE": 1.0, "r²SCAN+rVV10": 1.0}}, "run_times": ["r²SCAN+rVV10 relaxation of a bulk metal in the DFT code (1 atoms): 10 s on 8 vCPUs (AMD EPYC).", "r²SCAN+rVV10 relaxation of a clean slab (80 atoms): 50 s on one H100.", "RPBE relaxation of a bulk metal in the DFT code (1 atoms): 7 s on 8 vCPUs (AMD EPYC).", "RPBE relaxation of a clean slab, 2 runs (80 atoms): 13 to 34 s each on one H100.", "search for sites and paths on the learned potential PET-OMat-S v1.0.0 (81 atoms): 278 s on 8 vCPUs (AMD EPYC).", "RPBE single points that steer the search in the DFT code, 10 runs (81 atoms): 12 to 23 s each on one H100.", "search for sites and paths on the learned potential PET-OMat-S v1.0.0, corrected to the DFT points so far, 4 runs (81 atoms): 89 to 316 s each on 8 vCPUs (AMD EPYC, Intel Xeon).", "RPBE points that settle a minimum, and its search for lower states, in the DFT code, 3 runs (81 atoms): 28 to 37 s each on one H100.", "RPBE points that settle a saddle, and its search for lower states, in the DFT code, 5 runs (81 atoms): 37 to 55 s each on one H100.", "RPBE single point of a clean slab, with the search for lower states, in the DFT code (80 atoms): 22 s on one H100.", "RPBE states of a free atom in the DFT code (1 atoms): 9 s on 8 vCPUs (AMD EPYC).", "RPBE single points for the adatom's vibrations in the DFT code, 6 runs (81 atoms): 34 to 40 s each on one H100.", "r²SCAN+rVV10 single point of a clean slab, with the search for lower states, in the DFT code (80 atoms): 30 s on one H100.", "r²SCAN+rVV10 states of a free atom in the DFT code (1 atoms): 33 s on 8 vCPUs (AMD EPYC).", "r²SCAN+rVV10 points that settle a minimum, and its search for lower states, in the DFT code, 3 runs (81 atoms): 48 to 74 s each on one H100.", "r²SCAN+rVV10 points that settle a saddle, and its search for lower states, in the DFT code, 5 runs (81 atoms): 43 to 62 s each on one H100."]}